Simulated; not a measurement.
{"formula": "RbNb3O6(TeO3)2", "space_group": "Pbcm", "property": "spin–orbit splittings at the band edges", "method": {"name": "r²SCAN with spin–orbit coupling", "program": "dft", "known_error": "In our tests on 11 semiconductors with no atom heavier than tellurium, r²SCAN's split-off energies were typically 5% under the measured ones (in Carrier and Wei, arXiv:cond-mat/0403409), while its gaps are usually too narrow, and its spin splittings have had only one test against measurement (Sakano et al., arXiv:1205.3005)."}, "notes": ["The bands, and so the gap, were made self-consistent with spin–orbit coupling, with no atom moved.", "The crystal has an inversion, which with time reversal keeps every level twofold, so no band's spins are split.", "Coordinates of k are in the reciprocal axes of the conventional cell.", "The remaining notes are on the crystal's structure and ground state.", "The gap in r²SCAN is typically 20 to 30% too narrow, by our tests."], "values": {"r²SCAN_gap_without_the_coupling_eV": 2.95, "r²SCAN_gap_with_the_coupling_eV": 2.94, "valence_top_at": "zone-boundary point k = (0.5, 0, 0)", "conduction_bottom_at": "Γ", "valence_spin_splitting_meV": 0, "valence_spin_splitting_coefficient_α_eV_Å": 0, "conduction_spin_splitting_meV": 0, "conduction_spin_splitting_coefficient_α_eV_Å": 0}, "structure": {"cell": {"a": 4.029, "b": 14.983, "c": 17.573}, "sites": [["Rb", "4d", 0.2207, 0.0752, 0.25], ["Nb", "4d", 0.2416, 0.7936, 0.25], ["Nb", "8e", 0.2358, 0.6506, 0.0696], ["Te", "8e", 0.3816, 0.0872, 0.5968], ["O", "4c", 0.7029, 0.25, 0], ["O", "4d", 0.2067, 0.2997, 0.25], ["O", "8e", 0.21, 0.1466, 0.068], ["O", "8e", 0.2867, 0.5677, 0.5234], ["O", "8e", 0.2945, 0.7077, 0.1679], ["O", "8e", 0.2978, 0.6046, 0.6736], ["O", "8e", 0.2993, 0.5306, 0.1274]], "relaxed_in": "r²SCAN", "starting_structure": "a calculated one from the Materials Project"}, "ground_state": {"method": "r²SCAN", "program": "dft", "energy_above_hull_meV_per_atom": 0, "magnetic_order": "none"}, "notes_on_the_results": {"notes": ["Without the coupling, neither edge is a threefold level that lies clear of the other bands, so no split-off energy is given."]}, "run_times": {"this_property": ["r²SCAN+SOC single point with band energies (72 atoms, 8 k-points, with a search for the band edges over many further k-points): 57 s on 16 vCPUs (AMD EPYC)."]}}